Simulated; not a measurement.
{"property": "hyperfine couplings of a paramagnetic defect, as ESR and ENDOR would see them", "host": "α-Al₂O₃", "formula": "Al2O3", "defect": "C on a site of Al next to F on a site of O", "symbol": "C_Al–F_O", "charge": 1, "spin_S": "1/2", "method": "Every coupling is calculated by DFT, and not measured, in the plane-wave PAW program VASP 6.6.1 (a patched build), with the tensors as in Szász, Hornos, Marsman and Gali (Phys. Rev. B 88, 075202). Each is under its method's name: the screened hybrid HSE06; DD-PBE0, an unscreened hybrid with a share of 1/ε∞ = 0.322 of exact exchange (with ε∞ from r²SCAN in our DFT code); the meta-GGA r²SCAN; or the GGA PBEsol. With less exact exchange a trapped carrier tends to spread further. The cell has 190 sites, on r²SCAN's lattice from our DFT code, with the Γ point alone, a cutoff of 400 eV and the PAW files Al_GW, C, F and O. The starting structure and the spin came from an earlier search over sites, shapes and spins, in r²SCAN and HSE06 in our DFT code. HSE06 relaxed it at that spin, aiming at forces under 0.05 eV/Å. Each method was then made self-consistent at that one structure and spin, from HSE06's orbitals. The contact term includes VASP's perturbative term for the core's polarisation at C, F and O, which VASP finds with a GGA's potential in every method. It leaves out the frozen core's polarisation at Al. The calculation is scalar-relativistic, with no spin–orbit coupling, and so has no g shift and no orbital term. It has no vibrations either. Nuclear spins, moments and abundances are from EasySpin's table, after Stone (IAEA INDC(NDS)-0658 and 0650).", "lab_check": "For nuclei other than transition-metal guests' own, the method passed its check against 73 measured couplings of 45 centres: HSE06's median error in a coupling's size was 7%, with 65 within 30%. DD-PBE0's was 7%, r²SCAN's 10% and PBEsol's 19%. HSE06's median error in 16 measured quadrupole couplings' sizes was 8%, and 58 of 71 centres had the point group of their source's model. Signs weren't checked, and many of the measured values were read from abstracts or from others' tables. Another 8 measured centres have no finished calculation.", "known_error": "In tests in HSE06 on a few centres, the largest coupling of the atom with the most spin changed by up to 7% in a cell twice as large (5 centres, in SiC, AlN, Si₃N₄ and HfO₂), by up to 3% with a higher cutoff and finer grids (9 centres), and by under 1% when relaxed further (10). In the first two of those tests, weaker couplings changed by up to 11% and 6%. All of those were at the Γ point. For five more centres in smaller cells of InGaZnO₄, In₂O₃ and ZnO, three of them at a mean-value point, the higher cutoff and finer grids changed none by over 4%. In narrower gaps the spin reaches further, and the errors are larger: for Se⁺ in Si, in PBEsol, 512 sites on a mesh changed the nearest Si's coupling by about 20%, and a weaker one by over a factor of two. Each PAW file was tested on a few small radicals or free ions, against all-electron X2C in PySCF in the same functional, with the coupling's operator by our own code. Each isotope below has VASP's error in a for the worst test with s-like spin, and for the worst with pure p or d spin, whose a comes from polarisation alone, where there was such a test. Those errors are percentages of the all-electron HSE06 value, and a positive one lies on the side away from zero. With p or d spin, much of r²SCAN's and PBEsol's difference from HSE06 in a is this error in the core's treatment, so b and the atoms' spins compare the functionals more fairly. The field gradients weren't tested in that way. Quadrupole couplings of B, Zn, Ga, Ge and In may be somewhat off. Searching 61 defects again, with three times the random moves, found a lower state at 7 of their 183 stable charges (4%).", "definitions": "Couplings are for H = S·A·I, with the state's whole spin S, and include the sign of the isotope's magnetic moment. The isotropic part a is the contact term. The axial part b is half of the dipolar principal value of largest size, so an axial tensor has a + 2b along its axis and a − b across it. At g = 2, 28.0 MHz splits a line by 1 mT. Vzz is the electric field gradient's principal value of largest size, and η is |Vxx − Vyy|/|Vzz|. In the methods other than HSE06, b and Vzz are from the principal values whose axes lie nearest to HSE06's. An atom's spin is the net spin, in electrons, of all the space that is nearer to it than to any other atom, so a vacancy's is shared among its neighbours. The parts by angular momentum are those within its PAW sphere, which misses much of a diffuse orbital and can take in some of a neighbour's. Places are in Å from the defect's middle. They and the axes are in the Cartesian frame of the primitive cell below. A small v is a vacancy.", "notes": ["The quadrupole coupling of Al may be somewhat too small, through its PAW file."], "structure_in_HSE06": {"in_words": "One C lies between the sites, with 3 O at 1.39 to 1.40 Å. One F lies on a 4-fold site of O, with 3 Al at 1.85 to 2.11 Å. A 6-fold site of Al is empty, 1.10 Å from the C and 2.13 Å from the F. Those two atoms are 2.97 Å apart.", "atoms_as_element_x_y_z_spin": ["C 0.27 -0.46 1.20 0.68", "F -0.53 0.93 -1.30 0.00", "O -1.10 -0.50 0.97 0.07", "O 0.99 -1.62 0.99 0.07", "O 0.91 0.76 0.97 0.07", "Al 0.26 2.30 -0.35 0.01", "Al -2.20 0.91 -2.16 0.00", "O 1.77 -0.46 -1.36 0.00", "Al 0.33 -0.57 -2.51 0.00", "O -0.50 -1.78 -1.38 0.00", "O 1.95 -0.37 3.15 0.02", "O -0.66 0.95 3.15 0.02", "O -1.37 -0.33 -3.38 0.00", "O -0.50 -1.97 3.15 0.02", "O -1.41 2.18 -3.40 0.00"]}, "spin_on_all_atoms_by_element": {"HSE06": {"Al": 0.05, "C": 0.68, "F": 0.0, "O": 0.27}, "DD-PBE0": {"Al": 0.05, "C": 0.69, "F": 0.0, "O": 0.27}, "r²SCAN": {"Al": 0.05, "C": 0.69, "F": 0.0, "O": 0.27}, "PBEsol": {"Al": 0.06, "C": 0.63, "F": 0.0, "O": 0.31}}, "isotopes": {"¹³C": {"I": "1/2", "γ/2π_MHz/T": 10.708, "natural_abundance_percent": 1.07, "tests_on_radicals": {"with s-like spin": {"all_electron_a_in_HSE06_MHz": 288, "VASP's_error_percent": {"HSE06": 1, "r²SCAN": 9, "PBEsol": 5}}, "with pure p spin": {"all_electron_a_in_HSE06_MHz": 83.2, "VASP's_error_percent": {"HSE06": 5, "r²SCAN": 40, "PBEsol": 19}}, "VASP's_error_in_b_in_HSE06_percent": 3}}, "¹⁹F": {"I": "1/2", "γ/2π_MHz/T": 40.078, "natural_abundance_percent": 100.0, "tests_on_radicals": {"with s-like spin": {"all_electron_a_in_HSE06_MHz": 999, "VASP's_error_percent": {"HSE06": -1, "r²SCAN": 7, "PBEsol": 0}}, "with pure p spin": {"all_electron_a_in_HSE06_MHz": 153, "VASP's_error_percent": {"HSE06": 32, "r²SCAN": 205, "PBEsol": 59}}, "VASP's_error_in_b_in_HSE06_percent": 1}}, "¹⁷O": {"I": "5/2", "γ/2π_MHz/T": -5.774, "Q_barn": -0.0256, "natural_abundance_percent": 0.038, "tests_on_radicals": {"with s-like spin": {"all_electron_a_in_HSE06_MHz": -275, "VASP's_error_percent": {"HSE06": 3, "r²SCAN": 15, "PBEsol": 6}}, "with pure p spin": {"all_electron_a_in_HSE06_MHz": -58.8, "VASP's_error_percent": {"HSE06": 5, "r²SCAN": 69, "PBEsol": 19}}, "VASP's_error_in_b_in_HSE06_percent": 2}}, "²⁷Al": {"I": "5/2", "γ/2π_MHz/T": 11.103, "Q_barn": 0.1466, "natural_abundance_percent": 100.0, "tests_on_radicals": {"with s-like spin": {"all_electron_a_in_HSE06_MHz": 640, "VASP's_error_percent": {"HSE06": -1, "r²SCAN": -5, "PBEsol": 0}}, "with pure p spin": {"all_electron_a_in_HSE06_MHz": -118, "VASP's_error_percent": {"HSE06": 4, "r²SCAN": 11, "PBEsol": -4}}, "VASP's_error_in_b_in_HSE06_percent": 0}}}, "about_the_shells": "No symmetry was imposed on the runs. The approximate point group has those of the crystal's operations that keep the nearby atoms within 0.07 Å (0.2 Å in a flexible network, if its bonds match), and the main spins and their couplings within 15%, in HSE06 or on a mesh if one was run. Spins and tensors are averaged over it, since the supercell and its k-point often have less symmetry than the defect. Where they split like nuclei by more than that, the group found is too low. A shell is the nuclei of one element that lie about as far from the defect's middle and whose principal values match within about 5% of the largest, by symmetry or by chance. Its values are their mean, and its place, neighbours and axis are those of one of them. Only the defect's own atoms, those with the most spin and the most strongly coupled are given, and none that lies nearly as close to the defect's image in the next cell. The values are for one frozen structure, whose spin can be gathered on fewer atoms than ESR finds. A real centre that hops or tunnels between like distortions shows their average, and one on another of the host's sites may differ.", "approximate_point_group": "C1", "shells": [{"nucleus": "¹³C", "count": 1, "role": "the defect's own and the one with the most spin in HSE06", "place_Å": "0.27 -0.46 1.20", "neighbours": "3 O at 1.39 to 1.40 Å", "spin_on_each_atom": {"HSE06": 0.676, "DD-PBE0": 0.687, "r²SCAN": 0.686, "PBEsol": 0.628}, "spin_in_its_sphere_in_HSE06": {"s": 0.063, "p": 0.398}, "isotropic_a_MHz": {"HSE06": 386, "DD-PBE0": 397, "r²SCAN": 441, "PBEsol": 333}, "core's_part_of_a_in_HSE06_MHz": -87.8, "axial_b_MHz": {"HSE06": 80.1, "DD-PBE0": 81.1, "r²SCAN": 83.8, "PBEsol": 73.7}, "principal_values_in_HSE06_MHz": [546, 306, 305], "axis_of_b_in_HSE06": "0.00 0.01 1.00"}, {"nucleus": "¹⁹F", "count": 1, "role": "the defect's own", "place_Å": "-0.53 0.93 -1.30", "from_the_nearest_atom_with_the_most_spin_Å": 2.97, "neighbours": "3 Al at 1.85 to 2.11 Å", "spin_on_each_atom": {"HSE06": 0.001, "DD-PBE0": 0.001, "r²SCAN": 0.001, "PBEsol": 0.002}, "isotropic_a_MHz": {"HSE06": 11.4, "DD-PBE0": 10.0, "r²SCAN": 12.6, "PBEsol": 19.1}, "core's_part_of_a_in_HSE06_MHz": -0.01, "axial_b_MHz": {"HSE06": 2.14, "DD-PBE0": 2.1, "r²SCAN": 2.05, "PBEsol": 2.27}, "principal_values_in_HSE06_MHz": [15.7, 9.77, 8.79], "axis_of_b_in_HSE06": "0.26 -0.26 0.93"}, {"nucleus": "¹⁷O", "count": 1, "place_Å": "0.99 -1.62 0.99", "from_the_nearest_atom_with_the_most_spin_Å": 1.39, "neighbours": "1 C at 1.39 Å and 3 Al at 1.97 to 2.16 Å", "spin_on_each_atom": {"HSE06": 0.069, "DD-PBE0": 0.067, "r²SCAN": 0.065, "PBEsol": 0.076}, "spin_in_its_sphere_in_HSE06": {"s": 0.002, "p": 0.042}, "isotropic_a_MHz": {"HSE06": -15.4, "DD-PBE0": -16.0, "r²SCAN": -22.5, "PBEsol": -11.3}, "core's_part_of_a_in_HSE06_MHz": 8.44, "axial_b_MHz": {"HSE06": -14.0, "DD-PBE0": -14.0, "r²SCAN": -14.0, "PBEsol": -13.8}, "principal_values_in_HSE06_MHz": [-43.4, -2.81, 0.06], "axis_of_b_in_HSE06": "-0.09 0.31 0.95", "quadrupole_coupling_eQVzz/h_MHz": {"HSE06": -9.13, "DD-PBE0": -9.22, "r²SCAN": -9.16, "PBEsol": -8.57}, "η_in_HSE06": 0.24}, {"nucleus": "¹⁷O", "count": 1, "place_Å": "0.91 0.76 0.97", "from_the_nearest_atom_with_the_most_spin_Å": 1.4, "neighbours": "1 C at 1.40 Å and 3 Al at 1.98 to 2.19 Å", "spin_on_each_atom": {"HSE06": 0.065, "DD-PBE0": 0.064, "r²SCAN": 0.062, "PBEsol": 0.071}, "spin_in_its_sphere_in_HSE06": {"s": 0.002, "p": 0.039}, "isotropic_a_MHz": {"HSE06": -16.5, "DD-PBE0": -17.0, "r²SCAN": -23.7, "PBEsol": -12.8}, "core's_part_of_a_in_HSE06_MHz": 7.76, "axial_b_MHz": {"HSE06": -13.2, "DD-PBE0": -13.3, "r²SCAN": -13.2, "PBEsol": -12.9}, "principal_values_in_HSE06_MHz": [-42.9, -4.68, -1.82], "axis_of_b_in_HSE06": "-0.23 -0.22 0.95", "quadrupole_coupling_eQVzz/h_MHz": {"HSE06": -8.98, "DD-PBE0": -9.07, "r²SCAN": -8.99, "PBEsol": -8.44}, "η_in_HSE06": 0.29}, {"nucleus": "¹⁷O", "count": 1, "place_Å": "-1.10 -0.50 0.97", "from_the_nearest_atom_with_the_most_spin_Å": 1.39, "neighbours": "1 C at 1.39 Å and 3 Al at 1.97 to 2.19 Å", "spin_on_each_atom": {"HSE06": 0.068, "DD-PBE0": 0.067, "r²SCAN": 0.065, "PBEsol": 0.074}, "spin_in_its_sphere_in_HSE06": {"s": 0.002, "p": 0.042}, "isotropic_a_MHz": {"HSE06": -14.7, "DD-PBE0": -15.4, "r²SCAN": -21.9, "PBEsol": -10.6}, "core's_part_of_a_in_HSE06_MHz": 8.38, "axial_b_MHz": {"HSE06": -13.9, "DD-PBE0": -13.9, "r²SCAN": -13.9, "PBEsol": -13.6}, "principal_values_in_HSE06_MHz": [-42.5, -2.26, 0.59], "axis_of_b_in_HSE06": "0.30 -0.07 0.95", "quadrupole_coupling_eQVzz/h_MHz": {"HSE06": -8.97, "DD-PBE0": -9.06, "r²SCAN": -8.99, "PBEsol": -8.42}, "η_in_HSE06": 0.23}, {"nucleus": "²⁷Al", "count": 1, "place_Å": "0.26 2.30 -0.35", "from_the_nearest_atom_with_the_most_spin_Å": 3.17, "neighbours": "5 O at 1.83 to 2.13 Å and 1 F at 1.85 Å", "spin_on_each_atom": {"HSE06": 0.007, "DD-PBE0": 0.007, "r²SCAN": 0.008, "PBEsol": 0.009}, "spin_in_its_sphere_in_HSE06": {"s": 0.002, "p": 0.003, "d": 0.001}, "isotropic_a_MHz": {"HSE06": 18.1, "DD-PBE0": 16.6, "r²SCAN": 19.4, "PBEsol": 25.7}, "axial_b_MHz": {"HSE06": 1.55, "DD-PBE0": 1.5, "r²SCAN": 1.57, "PBEsol": 1.73}, "principal_values_in_HSE06_MHz": [21.2, 16.6, 16.5], "axis_of_b_in_HSE06": "-0.29 0.82 -0.50", "quadrupole_coupling_eQVzz/h_MHz": {"HSE06": -6.85, "DD-PBE0": -6.91, "r²SCAN": -6.58, "PBEsol": -6.58}, "η_in_HSE06": 0.31}, {"nucleus": "²⁷Al", "count": 1, "place_Å": "2.58 -1.74 -0.45", "from_the_nearest_atom_with_the_most_spin_Å": 3.12, "neighbours": "6 O at 1.77 to 2.15 Å", "spin_on_each_atom": {"HSE06": 0.007, "DD-PBE0": 0.007, "r²SCAN": 0.007, "PBEsol": 0.009}, "spin_in_its_sphere_in_HSE06": {"s": 0.002, "p": 0.002, "d": 0.001}, "isotropic_a_MHz": {"HSE06": 15.1, "DD-PBE0": 13.9, "r²SCAN": 16.2, "PBEsol": 21.1}, "axial_b_MHz": {"HSE06": 1.45, "DD-PBE0": 1.41, "r²SCAN": 1.47, "PBEsol": 1.6}, "principal_values_in_HSE06_MHz": [18.0, 13.8, 13.5], "axis_of_b_in_HSE06": "0.79 -0.04 -0.61", "quadrupole_coupling_eQVzz/h_MHz": {"HSE06": 7.6, "DD-PBE0": 7.67, "r²SCAN": 7.29, "PBEsol": 7.31}, "η_in_HSE06": 0.87}, {"nucleus": "²⁷Al", "count": 1, "place_Å": "-2.00 -1.86 -0.46", "from_the_nearest_atom_with_the_most_spin_Å": 3.14, "neighbours": "6 O at 1.76 to 2.17 Å", "spin_on_each_atom": {"HSE06": 0.007, "DD-PBE0": 0.006, "r²SCAN": 0.007, "PBEsol": 0.008}, "spin_in_its_sphere_in_HSE06": {"s": 0.001, "p": 0.002, "d": 0.001}, "isotropic_a_MHz": {"HSE06": 13.2, "DD-PBE0": 12.2, "r²SCAN": 14.2, "PBEsol": 18.6}, "axial_b_MHz": {"HSE06": 1.36, "DD-PBE0": 1.32, "r²SCAN": 1.38, "PBEsol": 1.5}, "principal_values_in_HSE06_MHz": [16.0, 12.0, 11.8], "axis_of_b_in_HSE06": "0.44 0.67 0.60", "quadrupole_coupling_eQVzz/h_MHz": {"HSE06": 7.5, "DD-PBE0": 7.57, "r²SCAN": 7.19, "PBEsol": 7.2}, "η_in_HSE06": 0.86}], "agreement_between_methods": {"about": "Each is against HSE06. The overlap is 1 − Σ|s − s′|/Σ(|s| + |s′|) over all atoms, and is 1 where their spins are the same. The counts and the mean are over the shells above that have a principal value of 5 MHz or more in HSE06, and the mean is of the changes' sizes, in the principal value whose axis lies nearest to that of HSE06's largest.", "DD-PBE0": {"overlap_of_the_atoms'_spins": 0.99, "shells_with_the_same_sign_of_a": "8 of 8", "same_strongest_shell": true, "mean_change_in_the_largest_principal_value_percent": 5}, "r²SCAN": {"overlap_of_the_atoms'_spins": 0.99, "shells_with_the_same_sign_of_a": "8 of 8", "same_strongest_shell": true, "mean_change_in_the_largest_principal_value_percent": 11}, "PBEsol": {"overlap_of_the_atoms'_spins": 0.95, "shells_with_the_same_sign_of_a": "8 of 8", "same_strongest_shell": true, "mean_change_in_the_largest_principal_value_percent": 25}}, "host_crystal": {"space_group": "R-3c", "primitive_cell_Å": ["-4.7596 0.0000 0.0000", "2.3798 -4.1219 0.0000", "-2.3798 1.3740 4.3321"], "supercell_matrix": [[-2, -3, -1], [0, 2, -1], [3, 0, -1]], "nearest_image_Å": 12.7}, "run_times": ["a rough start in PBEsol or PBEsol+U, an HSE06 relaxation, and the couplings in HSE06 and then in the three other methods, in VASP (190 atoms): 4,447 s on 16 vCPUs (AMD EPYC)."]}